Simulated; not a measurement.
{"formula": "BaYbCdSb2", "space_group": "Cmc2_1", "property": "Mössbauer parameters", "of": {"nucleus": "121Sb"}, "method": {"name": "r²SCAN+rVV10", "program": "dft", "known_error": "In our tests its isomer shifts missed 16 measured ones by 0.5 mm/s on average, and its quadrupole couplings missed 83 measured ones of various elements, three of them Sb's, by 10% in the median."}, "notes": ["The parameters are for atoms at rest. Velocities are for the γ ray of 37.13 keV. The coupling is eQVzz, for the ground level's tabulated quadrupole moment Q of −543 mb (Stone, IAEA, INDC(NDS)-0833, 2021). A site's number counts its element's sites in the structure's order.", "The isomer shift is against InSb, from the density at the nucleus by a straight line that is fitted to the measured shifts of 16 sites. In our tests that line put InSb itself at +0.47 mm/s, and not at zero. How well it ranks similar crystals hasn't been tested.", "Spin–orbit coupling is left out, which can move the gradients at and beside Yb and Sb. In our tests it moved some heavy elements' by next to nothing, and Bi's in Bi₂Se₃ by over half.", "The remaining notes are on the crystal's structure and ground state.", "r²SCAN binds trivalent Yb too weakly, by about 0.6 eV for each Yb atom beyond its usual error, and divalent YbCl₂ by 0.4, in our tests against measurement."], "caution": "The crystal's structure or ground state is in some doubt; see the notes after the results.", "structure": {"cell": {"a": 4.71, "b": 18.678, "c": 7.322}, "sites": [["Ba", "4a", 0, 0.1974, 0], ["Yb", "4a", 0, 0.0194, 0.302], ["Cd", "4a", 0, 0.4055, 0.1324], ["Sb", "4a", 0, 0.165, 0.5118], ["Sb", "4a", 0, 0.4418, 0.5235]], "relaxed_in": "r²SCAN+rVV10", "starting_structure": "a calculated one from the Materials Project"}, "values": {"sites": {"Sb1": {"isomer_shift_mm_per_s": 0.96, "quadrupole_coupling_mm_per_s": 8.1, "Vzz_1e21_V_per_m2": -18.5, "asymmetry": 0.23, "Vzz_axis": "at 85° to its shortest bond (to Cd)"}, "Sb2": {"isomer_shift_mm_per_s": 1.09, "quadrupole_coupling_mm_per_s": -6.74, "Vzz_1e21_V_per_m2": 15.4, "asymmetry": 0.48, "Vzz_axis": "at 33° to its shortest bond (to Cd)"}}, "mean_isomer_shift_mm_per_s": 1.03}, "ground_state": {"method": "r²SCAN+rVV10", "program": "dft", "energy_above_hull_meV_per_atom": 0, "magnetic_order": "none"}, "notes_on_the_results": {"notes": ["By Löwdin's projections, Sb1's valence shell holds 1.57 s and 4.13 p electrons, of which the p orbital along the axis of Vzz holds 1.45 electrons, and the two across it 1.34 each on average; Sb2's valence shell holds 1.47 s and 4.01 p electrons, of which the p orbital along the axis of Vzz holds 1.29 electrons, and the two across it 1.36 each on average. These counts move charge from anions to cations, so they compare only between sites with like neighbours, and to about 0.03 electron. In our tests an imbalance of under 0.2 electron followed the gradient poorly. In a few test crystals an s electron was worth about −19 mm/s of shift, and a p electron +1.", "The remaining notes are on the crystal's structure and ground state.", "r²SCAN puts ytterbium's filled 4f states too high, which often closes a gap. In that functional the crystal's electrons nearly fill whole bands, so the real one may well be a semiconductor.", "Spin–orbit coupling takes the ground state's density of states at the Fermi level from 0.26 to 3.45 per eV per atom. So large a change may come from a sharp peak, and is then unreliable."]}, "run_times": {"this_property": ["r²SCAN+rVV10 single point with electric field gradients, 2 runs (10 atoms): 51 s (756 k-points) and 2.1 min (1,296 k-points) on 16 vCPUs (AMD EPYC).", "r²SCAN+rVV10 single point (10 atoms, 360 k-points): 61 s on 16 vCPUs (AMD EPYC).", "Together these used 63 vCPU-minutes."]}}